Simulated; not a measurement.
{"formula": "CrSb2", "space_group": "Pnnm", "property": "relaxed structure and ground state", "method": {"name": "rVV10", "program": "VASP 6.6.1", "in_general": "The crystal is relaxed with density functional theory in VASP, a plane-wave PAW code, using rVV10, a nonlocal van der Waals functional, with spin. DFT starts from a learned potential's guess (PET-MAD or PET-OMat) where that lies near the starting structure, and from the starting structure too where the guess goes far. A few collinear magnetic orders are tried wherever a moment survives, and the relaxation keeps the starting symmetry unless such an order lowers it. All this is at 0 K, for perfectly ordered crystals, without zero-point energy, spin–orbit coupling or a Hubbard U. VASP gives the energies, forces and stresses, and our own optimiser moves the atoms and the cell, with the stress corrected for the finite cutoff.", "caveats": ["This functional's exchange is a GGA's, which makes a magnetic insulator's gap far too narrow, or closes it. In our test rev-vdW-DF2 gave NiCl₂ 1.0 eV, where HSE06 gave 4.2."]}, "notes": ["This functional's exchange is a GGA's, which makes a magnetic insulator's gap far too narrow, or closes it. In our test rev-vdW-DF2 gave NiCl₂ 1.0 eV, where HSE06 gave 4.2."], "structure": {"cell": {"a": 6.066, "b": 6.967, "c": 3.374}, "sites": [["Cr", "2a", 0, 0, 0], ["Sb", "4g", 0.183, 0.3632, 0]], "relaxed_in": "rVV10", "starting_structure": "a measured one from the Crystallography Open Database", "before_relaxation": {"space_group": "Pnnm", "cell": {"a": 6.027, "b": 6.874, "c": 3.272}, "sites": [["Cr", "2a", 0, 0, 0], ["Sb", "4g", 0.1764, 0.3638, 0]]}}, "values": {"volume_Å3_per_atom": 23.76, "density_g_per_cm3": 6.88, "formation_energy_eV_per_atom": 0.126, "band_gap_eV": 0.07, "least_direct_gap_eV": 0.24, "magnetic_order": "antiferromagnetic", "net_spin_moment_μB_per_formula_unit": 0.0, "largest_atomic_spin_moment_μB": 2.54}, "measured": ["Measured at an unlisted temperature: a = 6.027 Å, b = 6.874 Å and c = 3.272 Å (Acta Chemica Scandinavica A 33, 469, 1979; COD 9012573). The relaxed volume is 5.2% larger. In the measured cell, the relaxed fractional coordinates put every atom within 0.04 Å of its measured place."], "notes_on_the_results": {"notes": ["Relaxed CrSb₂: space group Pnnm, 6 atoms in the primitive cell, 23.76 Å³ per atom, 6.88 g/cm³", "Neighbours: Cr has 6 Sb (4 at 2.73 and 2 at 2.76 Å) [octahedron, angles 76 to 104°]. Sb has 3 Cr (2 at 2.73 and 1 at 2.76 Å) and 1 Sb at 2.93 Å. The shortest Cr–Cr distance is 3.37 Å.", "Formation energy: 0.126 eV per atom, from antiferromagnetic bcc Cr (space group Im-3m) and rhombohedral Sb (space group R-3m).", "Magnetism: antiferromagnetic, with no net moment. Spins are opposed in all of the Cr–Cr pairs at 3.37 Å. The spins form alternating (011) layers, 3.0 Å apart. The moments within atomic spheres, whose radii are about 0.4 of each atom's shortest bond and so grow with it, are Cr ±2.54, Sb ±0.04 μB.", "This is the lowest state found from 20 collinear starts. On one structure close to the final one, rougher runs with fewer k-points give the states these energies in meV per Cr, by the share of Cr–Cr pairs that are opposed: this order (all at 3.37 Å, half at 4.92 Å, none at 6.07 Å and all at 6.97 Å), −165; all at 3.37 Å, half at 4.92 Å, all at 6.07 Å and none at 6.97 Å, −163; all at 3.37 Å, half at 4.92 Å, none at 6.07 Å and none at 6.97 Å, −161; half at 3.37 Å, 3/4 at 4.92 Å, half at 6.07 Å and none at 6.97 Å, −74; parallel (2.0 μB on Cr), 0. With each relaxed and with the full k-points, this state lies 136 meV per Cr below parallel spins. The list leaves out further states, from +46 up.", "This order strains the crystal by up to 0.5% and shifts atoms by up to 0.01 Å, which is averaged out in the structure above.", "Band gap (rVV10): 0.07 eV, indirect. The least direct gap is 0.24 eV. That is in the zone of the magnetic cell, which is twice as large as the crystal's primitive cell and folds its bands."]}, "run_times": {"this_calculation": ["VASP, rVV10 single point, 30 runs: from 51 s (6 atoms, 168 k-points, spin-polarised, light settings) to 7.3 min (12 atoms, 96 k-points, spin-polarised) on 16 vCPUs, summing to 1.7 h.", "VASP, rVV10 single point, 6 runs (24 atoms, spin-polarised): from 11 min (48 k-points, light settings) to 20 min (48 k-points) on 32 vCPUs, summing to 90 min.", "The learned potential PET-OMat, finite-difference Hessian to precondition DFT's relaxation, 5 runs: from 8 s (6 atoms) to 11 s (24 atoms) on 4 vCPUs (Intel Xeon), summing to 47 s.", "VASP, rVV10 relaxation, 4 runs (spin-polarised): from 5.8 min (6 atoms, 144 k-points, 4 steps) to 41 min (12 atoms, 96 k-points, 6 steps) on 16 vCPUs, summing to 82 min.", "VASP, rVV10 relaxation (24 atoms, 24 k-points, spin-polarised, 8 steps): 80 min on 32 vCPUs (AMD EPYC).", "VASP, rVV10 single point with band energies (12 atoms, 96 k-points, bands at 234 k-points, spin-polarised): 42 min on 16 vCPUs (Intel Xeon).", "Together these used 151 vCPU-hours."]}}